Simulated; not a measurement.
{"formula": "WCo", "space_group": "R-3m", "property": "orbital make-up of the electronic states", "method": {"name": "r²SCAN, with Löwdin's projections of the states", "program": "our DFT code", "known_error": "In our tests on 61 crystals, our DFT code and VASP agreed within 0.05 eV on a centre and 1 point on a share nine times in ten, but another choice of orbitals often changes a share by 10 to 60% of itself, and typically moves a centre by 0.1 eV, or by 0.3 for an early metal's d and 0.7 for a metal's p."}, "notes": ["Our DFT code projects the states on free atoms' orbitals, made orthogonal by Löwdin's method, and our own script averages over energy, so counts and shares are approximate.", "A shell's centre is the mean energy of the middle 80% of its filled states, over all its element's atoms, and its marks are the means around their 10% and 90% points. Its count includes its share of the bonds, so a formally empty shell has one too.", "Energies are from the Fermi level, and states are counted down to −12 eV, or −17 for W 5d. A shell may have gaps between its marks, so its centre is a mean and needn't be a level. Weight in a distant band can pull a mark far out, and the centre too.", "Densities of states are of both spins, and are converged to about 5%, except beside narrow peaks and in dips. Those at the Fermi level are averaged over about 0.1 eV, so beside a steep edge they take in its tail.", "The rest of the states lies in shells that aren't named, such as most elements' outer s, or in no orbital, as between the atoms. Most metals' empty p shells aren't projected on, so their neighbours' counts and shares take in part of that weight.", "These states are calculated without spin–orbit coupling, which would split W 5d.", "The remaining notes are on the crystal's structure and ground state.", "r²SCAN puts the magnetic metals Cr, Fe and Co too low in energy beside many of their compounds, so one that has been made can seem unstable, most of all where that element is among its competing phases.", "r²SCAN can give a metal moments that are too large, or that the real one lacks, and can choose the wrong order."], "caution": "The crystal's structure or ground state is in some doubt; see the notes after the results.", "structure": {"cell": {"a": 4.764, "c": 51.144}, "sites": [["W", "3a", 0, 0, 0], ["W", "6c", 0, 0, 0.0836], ["W", "6c", 0, 0, 0.1737], ["W", "6c", 0, 0, 0.2252], ["W", "6c", 0, 0, 0.2745], ["W", "6c", 0, 0, 0.3267], ["W", "6c", 0, 0, 0.4182], ["Co", "3b", 0, 0, 0.5], ["Co", "18h", 0.1635, 0.8365, 0.6271], ["Co", "18h", 0.1654, 0.8346, 0.1287]], "relaxed_in": "r²SCAN", "starting_structure": "a guess, made by putting other elements into another crystal's structure, and relaxing or resizing it with learned potentials"}, "values": {"filled_shells": {"W 5d": {"electrons_per_atom": 5.0, "centre_eV": -3.11, "lower_mark_eV": -5.5, "upper_mark_eV": -0.7}, "Co 3d": {"electrons_per_atom": 7.8, "centre_eV": -2.52, "lower_mark_eV": -4.6, "upper_mark_eV": -0.7}}, "states_at_the_fermi_level_per_eV_per_atom": 0.75, "mean_states_per_eV_per_atom_in_ranges_from_the_fermi_level": {"−1.5 to 0 eV": 1.16, "−0.3 to 0 eV": 0.8, "0 to 0.3 eV": 0.78, "0 to 1.5 eV": 0.96}, "shares_at_the_fermi_level_percent": {"Co 3d": 54, "W 5d": 39, "the rest": 7}, "states_at_the_fermi_level_per_eV_per_atom_of_its_element": {"W 5d": 0.58, "Co 3d": 0.81}}, "ground_state": {"method": "r²SCAN", "program": "our DFT code", "energy_above_hull_meV_per_atom": 94, "magnetic_order": "ferrimagnetic"}, "notes_on_the_results": {"notes": ["Within 1.5 eV of the Fermi level the density of states, per eV and atom and averaged over about 0.1 eV, is highest (1.57) at −1.05 eV. Within 1.5 eV of the Fermi level it is lowest (0.74) at +0.05 eV.", "The remaining notes are on the crystal's structure and ground state.", "In its magnetic order, a distortion strains the crystal by up to 0.8% and shifts atoms by up to 0.04 Å, which is averaged out in the structure that is given."]}, "run_times": {"this_property": ["Our DFT code, r²SCAN single point with density of states (26 atoms, 243 k-points, 1,024-point k-mesh for the density of states, spin-polarised): 25 min on 16 vCPUs (Intel Xeon)."]}}